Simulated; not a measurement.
{"formula": "SrScCmO4", "space_group": "Cmc2_1", "property": "electric field gradients and quadrupole couplings", "method": {"name": "r²SCAN", "program": "dft", "known_error": "In our tests on 74 crystals, none a known magnet or with a U, 83 quadrupole couplings lay typically 10% from the measured ones, but small ones can be far off, and in four salts with nearly degenerate d orbitals Fe's Mössbauer splittings were mostly 1.6 to 3 times too large."}, "notes": ["The gradients are for atoms at rest. Vzz is the tensor's principal value of largest size. A coupling is the size of eQVzz/h, for the isotope's tabulated quadrupole moment Q (Stone, IAEA, INDC(NDS)-0833, 2021). A site's number counts its element's sites in the structure's order.", "Spin–orbit coupling is left out, which can move the gradients at and beside Cm. In our tests it moved some heavy elements' by next to nothing, and Bi's in Bi₂Se₃ by over half.", "The gradients are those of the magnetic state, whose order, uneven filling of the orbitals or slight distortion can give a site a gradient or an asymmetry that the structure's symmetry forbids. Where it makes a site's atoms differ, the largest is given. An NQR line leaves out the hyperfine field of that order, which would split it.", "The remaining notes are on the crystal's structure and ground state.", "Nearly all the compounds of Cm from which the hull is built are copies of like elements' compounds, so a missing competing phase is likelier than usual.", "The gap in r²SCAN is typically 20 to 30% too narrow, by our tests.", "With spin–orbit coupling a gap in r²SCAN is usually too narrow, so it needn't be nearer the real one than the gap without.", "r²SCAN can choose the wrong magnetic order, or give one to a crystal that really has none."], "caution": "Some of these results are doubtful; see the notes after them.", "structure": {"cell": {"a": 5.642, "b": 12.219, "c": 5.838}, "sites": [["Sr", "4a", 0, 0.1054, 0], ["Sc", "4a", 0, 0.2467, 0.4835], ["Cm", "4a", 0, 0.3937, 0.9764], ["O", "4a", 0, 0.0834, 0.4199], ["O", "4a", 0, 0.4305, 0.5855], ["O", "8b", 0.2417, 0.2763, 0.2254]], "relaxed_in": "r²SCAN", "starting_structure": "a guess, made by putting other elements into another crystal's structure, with its cell estimated from like compounds, by learned potentials and a fit to DFT's volumes"}, "values": {"sites": {"Sr": {"Vzz_1e21_V_per_m2": 7.15, "asymmetry": 0.71, "isotope": "87Sr", "quadrupole_coupling_size_MHz": 52.7, "highest_NQR_line_MHz": 8.42}, "Sc": {"Vzz_1e21_V_per_m2": 3.68, "asymmetry": 0.64, "Vzz_axis": "towards a neighbouring O", "isotope": "45Sc", "quadrupole_coupling_size_MHz": 19.6, "highest_NQR_line_MHz": 4.02}, "Cm": {"Vzz_1e21_V_per_m2": null}, "O1": {"Vzz_1e21_V_per_m2": 4.48, "asymmetry": 0.23, "isotope": "17O", "quadrupole_coupling_size_MHz": 2.77, "highest_NQR_line_MHz": 0.823}, "O2": {"Vzz_1e21_V_per_m2": -0.48, "asymmetry": 0.97, "isotope": "17O", "quadrupole_coupling_size_MHz": 0.295, "highest_NQR_line_MHz": 0.078}, "O3": {"Vzz_1e21_V_per_m2": -3.04, "asymmetry": 0.76, "isotope": "17O", "quadrupole_coupling_size_MHz": 1.88, "highest_NQR_line_MHz": 0.517}}}, "ground_state": {"method": "r²SCAN", "program": "dft", "energy_above_hull_meV_per_atom": 48, "magnetic_order": "antiferromagnetic"}, "notes_on_the_results": {"notes": ["In 10²¹ V/m², Vzz comes out as −48.0 (asymmetry 0.41) at Cm. That isn't given as a value, since the f shell may be partly filled, and this calculation can't be relied on for which of its orbitals are filled.", "Where the asymmetry is near 1, Vzz's sign and axis say little."]}, "run_times": {"this_property": ["r²SCAN single point with electric field gradients (28 atoms, 100 k-points, spin-polarised): 92 s on 16 vCPUs (Intel Xeon)."]}}